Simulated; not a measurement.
{"formula": "Mg(OH)2", "space_group": "P-3m1", "property": "the bulk modulus, at the volume where the RPA's energy is least", "method": {"name": "the RPA on the bulk modulus, starting from the crystal as relaxed in r²SCAN+rVV10", "program": "VASP 6.6.1; our DFT code", "by_quantity": ["bulk modulus: RPA; Reuss's bound; only a stand-in for this quantity"], "in_general": "Exact exchange plus correlation in the random-phase approximation (RPA), on r²SCAN's orbitals, at five volumes, without vibrations. The ground state's own method gives the curve's shape. Against measurements listed by Goldzak et al. (2022) and Levämäki et al. (2014), it missed on average by 2% for seven simple insulators, 4% for ten nonmagnetic transition metals and 7% for five soft metals. r²SCAN missed by 3, 8 and 6%. VASP gives the exchange and correlation energies, or our DFT code for a soft metal, and in a check the other repeats them. Our own scripts choose the cells, combine and extrapolate the runs, and fit the curve.", "caveats": ["The error is judged from the energies' scatter and their changes with the settings, and from the error of the volume, on which a modulus depends steeply. It leaves out the RPA's own error."]}, "notes": ["The error is judged from the energies' scatter and their changes with the settings, and from the error of the volume, on which a modulus depends steeply. It leaves out the RPA's own error. The calculations went as far as 80 k-points."], "values": {"bulk_modulus_by_the_RPA_in_GPa": "46 (Reuss's bound; only a stand-in for this quantity)"}, "structure": {"cell": {"a": 3.134, "c": 4.612}, "sites": [["Mg", "1a", 0, 0, 0], ["O", "2d", "1/3", "2/3", 0.2249], ["H", "2d", "1/3", "2/3", 0.4333]], "relaxed_in": "r²SCAN+rVV10", "starting_structure": "a measured one from the Crystallography Open Database"}, "notes_on_the_results": {"notes": ["VASP calculated the energy by the RPA, with exact exchange, on r²SCAN's orbitals, at 6.42, 7.10, 7.84, 8.67 and 9.58 Å³ per atom. The cell's shape changes as it does under a slight pressure in r²SCAN+rVV10. At each volume, r²SCAN+rVV10 relaxed the atoms.", "Bulk modulus by the RPA: 46 ± 6 GPa, at zero pressure and without vibrations. That is at 8.08 Å³ per atom, where its energy is least.", "From the same cells r²SCAN+rVV10 gives 55 GPa, at its own 7.84 Å³ per atom, and 43 at the RPA's volume.", "Both methods' values here are for a cell whose shape is free, which is Reuss's bound. This crystal yields unevenly, so in r²SCAN+rVV10 Hill's mean, which a ground state's stiffness gives, is about 12% higher. That difference comes from the definition, and not from the method.", "At those volumes the RPA's energy lies 93, 24, 0, 5 and 23 meV per atom above the lowest of them, and r²SCAN+rVV10's figures are 78, 16, 0, 11 and 35.", "r²SCAN+rVV10's curve is scaled and tilted to fit the RPA's energies, which scatter about it by 0.6 meV per atom. The symmetry is kept, so nothing here tests whether the crystal is stable."], "on_the_method": {"uncertainty_of_the_calculation": {"bulk modulus": "5.6 GPa"}}}, "run_times": {"this_calculation": ["Our DFT code, r²SCAN+rVV10 relaxation in a fixed cell, 6 runs (5 atoms, 1,176 k-points): from 5 s (1 step) to 25 s (4 steps) on 4 vCPUs, summing to 71 s.", "Our DFT code, r²SCAN+rVV10 relaxation in a fixed cell (5 atoms, 1,176 k-points, 3 steps): 5 s on 16 vCPUs (AMD EPYC)."]}}